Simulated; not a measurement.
{"series": "the core lines of nitrided SiO₂ on Si(110) and of stacks of the same bonding, by the channel's share of Ge", "what_changes": "the channel's share of Ge", "about": "These values are gathered from the members' own records, and the series may have further members that aren't given here. A pair of members is compared in the methods that have both. The methods disagree on it if two put it in opposite orders, each by more than any stated margin, and it's otherwise too close to tell if one is within that margin. Signs are counted likewise. A percentage is null where the mean size is within the margin. Agreement between methods doesn't show that they're right.", "quantities": [{"quantity": "the mean Si 2p binding energy from the valence edge of the first layer, in eV, in layer 1", "methods_and_checks": [{"for": ["0% (Si, in a stack of nitrided SiO₂ on Si(110))"], "about": "XPS binding energies by ΔSCF in VASP 6.6.1, with plane waves to 420 eV and PAW potentials, in the screened hybrid HSE06, the meta-GGA r²SCAN and the GGA PBEsol, each self-consistent. A binding energy is the total energy with one core electron taken from one atom, less the ground state's, with the atoms held. The valence electrons relax about the hole. The hole is spherical and has no spin, and the other core electrons are frozen, so there are no multiplets, spin–orbit splittings, satellites or widths. The structures were relaxed beforehand in our DFT code's HSE06. The runs have the one k-point (¼, ¼, ¼). The electron leaves the cell, and the hole's periodic images are removed by this study's own solution of Komsa and Pasquarello's model, with the layers' calculated optical permittivities. That leaves a lone hole at its nearest interface, with the thick layer on each side going on for ever, and with any layer of under 8.5 Å between them as it is. No layer has free carriers. Each binding energy is calculated as a difference from the same line in a gas, and put on an absolute scale by the measured Si 2p at 107.3 eV in SiH₄ (as given in Ozaki, arXiv:1607.05544, 2016). A shift uses no measured value. The valence edge of Si is its bulk's, at the layer's middle in the clean stack, in each functional's own bands, and a crystal's includes spin–orbit coupling. Its distance from this cell's last filled level is our DFT code's, with r²SCAN's for PBEsol. A measurement from the Fermi level is higher by that level's height over the edge. Against measurements, this study's HSE06 values (r²SCAN's at metals) were off on average by 0.32 eV (28.4%) in 55 shifts of atoms at interfaces or defects (with the right sign in 50 of the 51 of 0.3 eV or more), 0.33 eV (12.1%) in 16 shifts between layers (with the right sign in 16 of the 16 of 0.3 eV or more) and 0.42 eV (42% of a typical shift of 1 eV) in 38 lines counted from another element's or from a metal's Fermi level. Our marks are 25% with nine right signs in ten for each of the first two groups, and 0.5 eV for the third. By those, the first misses. Without GeO₂'s values, whose miss led us to change Ge's PAW file, the first group was 0.29 eV (26.6%) off, and the first misses. 49 more measured values have no calculated one. A measured peak's assignment to a bonding is itself often inferred, and some were measured on another shell, as Ga's and Ge's 3d. Of the shifts in the first two groups, Si's 36 were 0.20 eV (10.8%) off. As a test of the frozen core, HSE06's shifts between gas molecules were set against all-electron ΔSCF in PySCF: Si 2p was, on average over 5 shifts, 0.26 eV (12%) too large. Each value is a layer's mean, in one small model, and atoms of one bonding differ by a few tenths of an eV in a glass. The core is frozen but for the hole."}, {"for": ["25% (Si₀.₇₅Ge₀.₂₅, in a stack of nitrided SiO₂ on strained Si₀.₇₅Ge₀.₂₅(110))"], "about": "XPS binding energies by ΔSCF in VASP 6.6.1, with plane waves to 420 eV and PAW potentials, in the screened hybrid HSE06, the meta-GGA r²SCAN and the GGA PBEsol, each self-consistent. A binding energy is the total energy with one core electron taken from one atom, less the ground state's, with the atoms held. The valence electrons relax about the hole. The hole is spherical and has no spin, and the other core electrons are frozen, so there are no multiplets, spin–orbit splittings, satellites or widths. The structures were relaxed beforehand in our DFT code's HSE06. The runs have the one k-point (¼, ¼, ¼). The electron leaves the cell, and the hole's periodic images are removed by this study's own solution of Komsa and Pasquarello's model, with the layers' calculated optical permittivities. That leaves a lone hole at its nearest interface, with the thick layer on each side going on for ever, and with any layer of under 8.5 Å between them as it is. No layer has free carriers. Each binding energy is calculated as a difference from the same line in a gas, and put on an absolute scale by the measured Si 2p at 107.3 eV in SiH₄ (as given in Ozaki, arXiv:1607.05544, 2016). A shift uses no measured value. The valence edge of Si₀.₇₅Ge₀.₂₅ is its bulk's, at the layer's middle in the clean stack, in each functional's own bands, and a crystal's includes spin–orbit coupling. Its distance from this cell's last filled level is our DFT code's, with r²SCAN's for PBEsol. A measurement from the Fermi level is higher by that level's height over the edge. Against measurements, this study's HSE06 values (r²SCAN's at metals) were off on average by 0.32 eV (28.4%) in 55 shifts of atoms at interfaces or defects (with the right sign in 50 of the 51 of 0.3 eV or more), 0.33 eV (12.1%) in 16 shifts between layers (with the right sign in 16 of the 16 of 0.3 eV or more) and 0.42 eV (42% of a typical shift of 1 eV) in 38 lines counted from another element's or from a metal's Fermi level. Our marks are 25% with nine right signs in ten for each of the first two groups, and 0.5 eV for the third. By those, the first misses. Without GeO₂'s values, whose miss led us to change Ge's PAW file, the first group was 0.29 eV (26.6%) off, and the first misses. 49 more measured values have no calculated one. A measured peak's assignment to a bonding is itself often inferred, and some were measured on another shell, as Ga's and Ge's 3d. Of the shifts in the first two groups, Si's 36 were 0.20 eV (10.8%) off. As a test of the frozen core, HSE06's shifts between gas molecules were set against all-electron ΔSCF in PySCF: Si 2p was, on average over 5 shifts, 0.26 eV (12%) too large. Each value is a layer's mean, in one small model, and atoms of one bonding differ by a few tenths of an eV in a glass. The core is frozen but for the hole."}], "members": [{"member": "0% (Si, in a stack of nitrided SiO₂ on Si(110))", "HSE06": 99.13, "r²SCAN": 99.26, "PBEsol": 99.58}, {"member": "25% (Si₀.₇₅Ge₀.₂₅, in a stack of nitrided SiO₂ on strained Si₀.₇₅Ge₀.₂₅(110))", "HSE06": 99.38, "r²SCAN": 99.5, "PBEsol": 99.8}], "agreement": {"margin": 0.1, "all methods": {"on_each_member's_sign": {"agree": 2, "disagree": 0}, "on_each_pair's_order": {"agree": 1, "disagree": 0}}, "r²SCAN against HSE06": {"on_each_member's_sign": {"agree": 2, "disagree": 0}, "on_each_pair's_order": {"agree": 1, "disagree": 0}, "mean_difference": 0.125, "mean_absolute_difference_as_percent_of_the_mean_size": 0.1, "mean_absolute_difference_in_changes_between_members_as_percent_of_their_mean_size": 4.0}, "PBEsol against HSE06": {"on_each_member's_sign": {"agree": 2, "disagree": 0}, "on_each_pair's_order": {"agree": 1, "disagree": 0}, "mean_difference": 0.435, "mean_absolute_difference_as_percent_of_the_mean_size": 0.4, "mean_absolute_difference_in_changes_between_members_as_percent_of_their_mean_size": 12.0}}}, {"quantity": "the mean O 1s binding energy from the valence edge of the first layer, in eV, in layer 2", "methods_and_checks": [{"for": ["0% (amorphous SiO₂, in a stack of nitrided SiO₂ on Si(110))"], "about": "XPS binding energies by ΔSCF in VASP 6.6.1, with plane waves to 420 eV and PAW potentials, in the screened hybrid HSE06, the meta-GGA r²SCAN and the GGA PBEsol, each self-consistent. A binding energy is the total energy with one core electron taken from one atom, less the ground state's, with the atoms held. The valence electrons relax about the hole. The hole is spherical and has no spin, and the other core electrons are frozen, so there are no multiplets, spin–orbit splittings, satellites or widths. The structures were relaxed beforehand in our DFT code's HSE06. The runs have the one k-point (¼, ¼, ¼). The electron leaves the cell, and the hole's periodic images are removed by this study's own solution of Komsa and Pasquarello's model, with the layers' calculated optical permittivities. That leaves a lone hole at its nearest interface, with the thick layer on each side going on for ever, and with any layer of under 8.5 Å between them as it is. No layer has free carriers. Each binding energy is calculated as a difference from the same line in a gas, and put on an absolute scale by the measured O 1s at 539.9 eV in H₂O (as given in Huang, J. Chem. Theory Comput., 20, 7990, 2024). A shift uses no measured value. The valence edge of Si is its bulk's, at the layer's middle in the clean stack, in each functional's own bands, and a crystal's includes spin–orbit coupling. Its distance from this cell's last filled level is our DFT code's, with r²SCAN's for PBEsol. A measurement from the Fermi level is higher by that level's height over the edge. Against measurements, this study's HSE06 values (r²SCAN's at metals) were off on average by 0.32 eV (28.4%) in 55 shifts of atoms at interfaces or defects (with the right sign in 50 of the 51 of 0.3 eV or more), 0.33 eV (12.1%) in 16 shifts between layers (with the right sign in 16 of the 16 of 0.3 eV or more) and 0.42 eV (42% of a typical shift of 1 eV) in 38 lines counted from another element's or from a metal's Fermi level. Our marks are 25% with nine right signs in ten for each of the first two groups, and 0.5 eV for the third. By those, the first misses. Without GeO₂'s values, whose miss led us to change Ge's PAW file, the first group was 0.29 eV (26.6%) off, and the first misses. 49 more measured values have no calculated one. A measured peak's assignment to a bonding is itself often inferred, and some were measured on another shell, as Ga's and Ge's 3d. Of the shifts in the first two groups, O's 12 were 0.50 eV (32.1%) off. As a test of the frozen core, HSE06's shifts between gas molecules were set against all-electron ΔSCF in PySCF: O 1s was, on average over 15 shifts, 0.02 eV (1%) off. Each value is a layer's mean, in one small model, and atoms of one bonding differ by a few tenths of an eV in a glass. The core is frozen but for the hole."}, {"for": ["25% (amorphous SiO₂, in a stack of nitrided SiO₂ on strained Si₀.₇₅Ge₀.₂₅(110))"], "about": "XPS binding energies by ΔSCF in VASP 6.6.1, with plane waves to 420 eV and PAW potentials, in the screened hybrid HSE06, the meta-GGA r²SCAN and the GGA PBEsol, each self-consistent. A binding energy is the total energy with one core electron taken from one atom, less the ground state's, with the atoms held. The valence electrons relax about the hole. The hole is spherical and has no spin, and the other core electrons are frozen, so there are no multiplets, spin–orbit splittings, satellites or widths. The structures were relaxed beforehand in our DFT code's HSE06. The runs have the one k-point (¼, ¼, ¼). The electron leaves the cell, and the hole's periodic images are removed by this study's own solution of Komsa and Pasquarello's model, with the layers' calculated optical permittivities. That leaves a lone hole at its nearest interface, with the thick layer on each side going on for ever, and with any layer of under 8.5 Å between them as it is. No layer has free carriers. Each binding energy is calculated as a difference from the same line in a gas, and put on an absolute scale by the measured O 1s at 539.9 eV in H₂O (as given in Huang, J. Chem. Theory Comput., 20, 7990, 2024). A shift uses no measured value. The valence edge of Si₀.₇₅Ge₀.₂₅ is its bulk's, at the layer's middle in the clean stack, in each functional's own bands, and a crystal's includes spin–orbit coupling. Its distance from this cell's last filled level is our DFT code's, with r²SCAN's for PBEsol. A measurement from the Fermi level is higher by that level's height over the edge. Against measurements, this study's HSE06 values (r²SCAN's at metals) were off on average by 0.32 eV (28.4%) in 55 shifts of atoms at interfaces or defects (with the right sign in 50 of the 51 of 0.3 eV or more), 0.33 eV (12.1%) in 16 shifts between layers (with the right sign in 16 of the 16 of 0.3 eV or more) and 0.42 eV (42% of a typical shift of 1 eV) in 38 lines counted from another element's or from a metal's Fermi level. Our marks are 25% with nine right signs in ten for each of the first two groups, and 0.5 eV for the third. By those, the first misses. Without GeO₂'s values, whose miss led us to change Ge's PAW file, the first group was 0.29 eV (26.6%) off, and the first misses. 49 more measured values have no calculated one. A measured peak's assignment to a bonding is itself often inferred, and some were measured on another shell, as Ga's and Ge's 3d. Of the shifts in the first two groups, O's 12 were 0.50 eV (32.1%) off. As a test of the frozen core, HSE06's shifts between gas molecules were set against all-electron ΔSCF in PySCF: O 1s was, on average over 15 shifts, 0.02 eV (1%) off. Each value is a layer's mean, in one small model, and atoms of one bonding differ by a few tenths of an eV in a glass. The core is frozen but for the hole."}], "members": [{"member": "0% (amorphous SiO₂, in a stack of nitrided SiO₂ on Si(110))", "HSE06": 531.99, "r²SCAN": 532.32, "PBEsol": 532.49}, {"member": "25% (amorphous SiO₂, in a stack of nitrided SiO₂ on strained Si₀.₇₅Ge₀.₂₅(110))", "HSE06": 532.25, "r²SCAN": 532.56, "PBEsol": 532.72}], "agreement": {"margin": 0.1, "all methods": {"on_each_member's_sign": {"agree": 2, "disagree": 0}, "on_each_pair's_order": {"agree": 1, "disagree": 0}}, "r²SCAN against HSE06": {"on_each_member's_sign": {"agree": 2, "disagree": 0}, "on_each_pair's_order": {"agree": 1, "disagree": 0}, "mean_difference": 0.32, "mean_absolute_difference_as_percent_of_the_mean_size": 0.1, "mean_absolute_difference_in_changes_between_members_as_percent_of_their_mean_size": 7.7}, "PBEsol against HSE06": {"on_each_member's_sign": {"agree": 2, "disagree": 0}, "on_each_pair's_order": {"agree": 1, "disagree": 0}, "mean_difference": 0.485, "mean_absolute_difference_as_percent_of_the_mean_size": 0.1, "mean_absolute_difference_in_changes_between_members_as_percent_of_their_mean_size": 11.5}}}, {"quantity": "the mean Si 2p binding energy from the valence edge of the first layer, in eV, in layer 2", "methods_and_checks": [{"for": ["0% (amorphous SiO₂, in a stack of nitrided SiO₂ on Si(110))"], "about": "XPS binding energies by ΔSCF in VASP 6.6.1, with plane waves to 420 eV and PAW potentials, in the screened hybrid HSE06, the meta-GGA r²SCAN and the GGA PBEsol, each self-consistent. A binding energy is the total energy with one core electron taken from one atom, less the ground state's, with the atoms held. The valence electrons relax about the hole. The hole is spherical and has no spin, and the other core electrons are frozen, so there are no multiplets, spin–orbit splittings, satellites or widths. The structures were relaxed beforehand in our DFT code's HSE06. The runs have the one k-point (¼, ¼, ¼). The electron leaves the cell, and the hole's periodic images are removed by this study's own solution of Komsa and Pasquarello's model, with the layers' calculated optical permittivities. That leaves a lone hole at its nearest interface, with the thick layer on each side going on for ever, and with any layer of under 8.5 Å between them as it is. No layer has free carriers. Each binding energy is calculated as a difference from the same line in a gas, and put on an absolute scale by the measured Si 2p at 107.3 eV in SiH₄ (as given in Ozaki, arXiv:1607.05544, 2016). A shift uses no measured value. The valence edge of Si is its bulk's, at the layer's middle in the clean stack, in each functional's own bands, and a crystal's includes spin–orbit coupling. Its distance from this cell's last filled level is our DFT code's, with r²SCAN's for PBEsol. A measurement from the Fermi level is higher by that level's height over the edge. Against measurements, this study's HSE06 values (r²SCAN's at metals) were off on average by 0.32 eV (28.4%) in 55 shifts of atoms at interfaces or defects (with the right sign in 50 of the 51 of 0.3 eV or more), 0.33 eV (12.1%) in 16 shifts between layers (with the right sign in 16 of the 16 of 0.3 eV or more) and 0.42 eV (42% of a typical shift of 1 eV) in 38 lines counted from another element's or from a metal's Fermi level. Our marks are 25% with nine right signs in ten for each of the first two groups, and 0.5 eV for the third. By those, the first misses. Without GeO₂'s values, whose miss led us to change Ge's PAW file, the first group was 0.29 eV (26.6%) off, and the first misses. 49 more measured values have no calculated one. A measured peak's assignment to a bonding is itself often inferred, and some were measured on another shell, as Ga's and Ge's 3d. Of the shifts in the first two groups, Si's 36 were 0.20 eV (10.8%) off. As a test of the frozen core, HSE06's shifts between gas molecules were set against all-electron ΔSCF in PySCF: Si 2p was, on average over 5 shifts, 0.26 eV (12%) too large. Each value is a layer's mean, in one small model, and atoms of one bonding differ by a few tenths of an eV in a glass. The core is frozen but for the hole."}, {"for": ["25% (amorphous SiO₂, in a stack of nitrided SiO₂ on strained Si₀.₇₅Ge₀.₂₅(110))"], "about": "XPS binding energies by ΔSCF in VASP 6.6.1, with plane waves to 420 eV and PAW potentials, in the screened hybrid HSE06, the meta-GGA r²SCAN and the GGA PBEsol, each self-consistent. A binding energy is the total energy with one core electron taken from one atom, less the ground state's, with the atoms held. The valence electrons relax about the hole. The hole is spherical and has no spin, and the other core electrons are frozen, so there are no multiplets, spin–orbit splittings, satellites or widths. The structures were relaxed beforehand in our DFT code's HSE06. The runs have the one k-point (¼, ¼, ¼). The electron leaves the cell, and the hole's periodic images are removed by this study's own solution of Komsa and Pasquarello's model, with the layers' calculated optical permittivities. That leaves a lone hole at its nearest interface, with the thick layer on each side going on for ever, and with any layer of under 8.5 Å between them as it is. No layer has free carriers. Each binding energy is calculated as a difference from the same line in a gas, and put on an absolute scale by the measured Si 2p at 107.3 eV in SiH₄ (as given in Ozaki, arXiv:1607.05544, 2016). A shift uses no measured value. The valence edge of Si₀.₇₅Ge₀.₂₅ is its bulk's, at the layer's middle in the clean stack, in each functional's own bands, and a crystal's includes spin–orbit coupling. Its distance from this cell's last filled level is our DFT code's, with r²SCAN's for PBEsol. A measurement from the Fermi level is higher by that level's height over the edge. Against measurements, this study's HSE06 values (r²SCAN's at metals) were off on average by 0.32 eV (28.4%) in 55 shifts of atoms at interfaces or defects (with the right sign in 50 of the 51 of 0.3 eV or more), 0.33 eV (12.1%) in 16 shifts between layers (with the right sign in 16 of the 16 of 0.3 eV or more) and 0.42 eV (42% of a typical shift of 1 eV) in 38 lines counted from another element's or from a metal's Fermi level. Our marks are 25% with nine right signs in ten for each of the first two groups, and 0.5 eV for the third. By those, the first misses. Without GeO₂'s values, whose miss led us to change Ge's PAW file, the first group was 0.29 eV (26.6%) off, and the first misses. 49 more measured values have no calculated one. A measured peak's assignment to a bonding is itself often inferred, and some were measured on another shell, as Ga's and Ge's 3d. Of the shifts in the first two groups, Si's 36 were 0.20 eV (10.8%) off. As a test of the frozen core, HSE06's shifts between gas molecules were set against all-electron ΔSCF in PySCF: Si 2p was, on average over 5 shifts, 0.26 eV (12%) too large. Each value is a layer's mean, in one small model, and atoms of one bonding differ by a few tenths of an eV in a glass. The core is frozen but for the hole."}], "members": [{"member": "0% (amorphous SiO₂, in a stack of nitrided SiO₂ on Si(110))", "HSE06": 103.03, "r²SCAN": 103.29, "PBEsol": 103.23}, {"member": "25% (amorphous SiO₂, in a stack of nitrided SiO₂ on strained Si₀.₇₅Ge₀.₂₅(110))", "HSE06": 103.3, "r²SCAN": 103.54, "PBEsol": 103.46}], "agreement": {"margin": 0.1, "all methods": {"on_each_member's_sign": {"agree": 2, "disagree": 0}, "on_each_pair's_order": {"agree": 1, "disagree": 0}}, "r²SCAN against HSE06": {"on_each_member's_sign": {"agree": 2, "disagree": 0}, "on_each_pair's_order": {"agree": 1, "disagree": 0}, "mean_difference": 0.25, "mean_absolute_difference_as_percent_of_the_mean_size": 0.2, "mean_absolute_difference_in_changes_between_members_as_percent_of_their_mean_size": 7.4}, "PBEsol against HSE06": {"on_each_member's_sign": {"agree": 2, "disagree": 0}, "on_each_pair's_order": {"agree": 1, "disagree": 0}, "mean_difference": 0.18, "mean_absolute_difference_as_percent_of_the_mean_size": 0.2, "mean_absolute_difference_in_changes_between_members_as_percent_of_their_mean_size": 14.8}}}]}